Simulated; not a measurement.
{"formula": "C14H17N3O3", "space_group": "P-1", "property": "effective masses", "method": {"name": "r²SCAN+rVV10 without spin–orbit coupling or phonons, as the bare bands' conductivity masses, averaged over each edge's carriers at 300 K", "program": "The DFT code and BoltzTraP2 26.3.1"}, "notes": ["A carrier's mass is the harmonic mean over directions.", "The distance to the next band is the least at one k-point, among the states within 0.1 eV of the edge.", "Values are capped at 50 mₑ. A heavier mass is only rough, and the interpolation's noise can make it far too light.", "Coordinates of k are in the reciprocal axes of the conventional cell."], "caution": "The crystal's structure or ground state is in some doubt; see the notes after the results.", "values": {"electron_mass_mₑ": 4.4, "electron_masses_by_direction_mₑ": {"at 6° from a": 1.6, "at 7° from b": 17, "at 6° from the normal to the ab plane": "over 50"}, "electron_density_of_states_mass_mₑ": 5.9, "effective_density_of_conduction_states_at_300_K_per_cm3": 3.6e+20, "conduction_bottom_at": "zone-boundary point k = (0, 0.5, 0.5)", "distance_to_the_next_conduction_band_eV": 0.14, "hole_mass_mₑ": 4.2, "hole_masses_by_direction_mₑ": {"at 8° from [01−1]": 1.7, "at 13° from [011]": 8.6, "at 7° from the normal to the bc plane": "over 50"}, "hole_density_of_states_mass_mₑ": 7.0, "effective_density_of_valence_states_at_300_K_per_cm3": 4.6e+20, "valence_top_at": "zone-boundary point k = (0.5, 0.5, 0.5)", "distance_to_the_next_valence_band_eV": 0.2}, "structure": {"cell": {"a": 6.99, "b": 9.62, "c": 10.08, "alpha": 68.04, "beta": 78.22, "gamma": 79.71}, "sites": [["C", "2i", -0.0196, 0.3006, 0.4382], ["C", "2i", 0.0605, 0.0247, 0.663], ["C", "2i", 0.1329, 0.9067, 0.3469], ["C", "2i", 0.1032, 0.8837, 0.7829], ["C", "2i", 0.1683, 0.7714, 0.4575], ["C", "2i", 0.1583, 0.282, 0.8736], ["C", "2i", 0.1819, 0.6289, 0.0286], ["C", "2i", 0.1718, 0.2331, 0.4479], ["C", "2i", 0.2113, 0.0972, 0.5583], ["C", "2i", 0.2799, 0.6973, 0.1083], ["C", "2i", 0.3021, 0.6418, 0.8818], ["C", "2i", 0.3156, 0.8606, 0.0197], ["C", "2i", 0.3102, 0.8084, 0.7922], ["C", "2i", 0.4178, 0.8799, 0.8656], ["H", "2i", 0.0514, 0.594, 0.6471], ["H", "2i", 0.1228, 0.1999, 0.8332], ["H", "2i", 0.1223, 0.4236, 0.0655], ["H", "2i", 0.1595, 0.3913, 0.7873], ["H", "2i", 0.1907, 0.6877, 0.2132], ["H", "2i", 0.1759, 0.9336, 0.0166], ["H", "2i", 0.2525, 0.9597, 0.2684], ["H", "2i", 0.2354, 0.5867, 0.8284], ["H", "2i", 0.3042, 0.2458, 0.9049], ["H", "2i", 0.2898, 0.2889, 0.369], ["H", "2i", 0.3627, 0.0485, 0.5646], ["H", "2i", 0.3893, 0.82, 0.6839], ["H", "2i", 0.4041, 0.8993, 0.0738], ["H", "2i", 0.4192, 0.6271, 0.131], ["H", "2i", 0.4249, 0.9998, 0.8026], ["H", "2i", 0.4504, 0.5856, 0.8965], ["H", "2i", 0.4305, 0.175, 0.1332], ["O", "2i", 0.1627, 0.4784, 0.1186], ["O", "2i", 0.4076, 0.6003, 0.5784], ["O", "2i", 0.4958, 0.7461, 0.3583], ["N", "2i", 0.0191, 0.2933, 0.9998], ["N", "2i", 0.0423, 0.1632, 0.1166], ["N", "2i", 0.3716, 0.7007, 0.4652]], "relaxed_in": "r²SCAN+rVV10", "starting_structure": "a measured one from the Crystallography Open Database"}, "ground_state": {"method": "r²SCAN+rVV10", "program": "dft", "energy_above_hull_meV_per_atom": 279, "magnetic_order": "none"}, "notes_on_the_results": {"notes": ["Electrons, whose edge lies at the zone-boundary point k = (0, 0.5, 0.5): 1.65 mₑ at 6° from a, 16.7 at 7° from b and 110 at 6° from the normal to the ab plane, with a harmonic mean of 4.44. Their density-of-states mass, with all bands and valleys, is 5.93 mₑ. At the edge's own wavevector, the next band lies 0.23 eV higher. Among the states within 0.1 eV of the edge, that vertical distance falls to about 0.14 eV.", "Holes, whose edge lies at the zone-boundary point k = (0.5, 0.5, 0.5): 1.72 mₑ at 8° from [01−1], 8.60 at 13° from [011] and 110 at 7° from the normal to the bc plane, with a harmonic mean of 4.24. Their density-of-states mass, with all bands and valleys, is 6.98 mₑ. At the edge's own wavevector, the next band lies 0.41 eV lower. Among the states within 0.1 eV of the edge, that vertical distance falls to about 0.20 eV.", "The remaining notes are on the crystal's structure and ground state.", "Its volume ends 8% smaller than in the measured structure from which it began. The calculation leaves out thermal and zero-point expansion.", "In our tests on crystals of molecules, so narrow a gap in r²SCAN+rVV10 was typically 25 to 40% narrower than HSE06's, which may itself be too narrow."], "on_the_method": {"known_error": "We have no test on crystals of molecules or on bands as narrow as its electrons' and holes', whose masses depend strongly on the functional, and whose real carriers often hop as small polarons."}}, "run_times": {"this_property": ["r²SCAN+rVV10 single point with band energies, 5 runs (74 atoms, 18 k-points): from 11 s (bands at 50 k-points) to 94 s (bands at 299 k-points) on 16 vCPUs, summing to 4.5 min.", "BoltzTraP2, band interpolation and Boltzmann transport (74 atoms, 4 bands, 580 irreducible k-points): 5 s on 4 vCPUs (AMD EPYC).", "Together these used 72 vCPU-minutes."]}}